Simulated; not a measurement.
{"formula": "CaMg(PO4)F", "space_group": "C2/c", "property": "large polarons", "method": {"name": "r²SCAN, by Fröhlich's model and Feynman's solution of it, from the band masses, the Born charges and the vibrations at Γ", "program": "dft", "known_error": "In our tests on six simple semiconductors and halides, the electrons' coupling lay within 20% of the value that follows from measurements in five (listed by Devreese, arXiv:cond-mat/0004497) and was half of it in CuCl (whose measured phonon we took from memory), and holes, edges of d or f bands and compounds of Pb, Bi or Po weren't tested."}, "notes": ["Masses are in electron masses, at the polar phonons' energy from each band edge, and α is the Fröhlich coupling. The model leaves out short-range forces, which can trap a carrier whatever its α.", "Here k is in the reciprocal vectors of the cell that is given.", "The remaining notes are on the crystal's structure and ground state.", "The gap in r²SCAN is typically 20 to 30% too narrow, by our tests."], "values": {"electron_frohlich_coupling": 3.67, "electron_polaron_binding_meV": 200, "electron_polaron_mass_m_e": 1.2, "hole_frohlich_coupling": null, "hole_polaron_binding_meV": null, "hole_polaron_mass_m_e": null, "mean_longitudinal_polar_phonon_meV": 51}, "structure": {"cell": {"a": 6.517, "b": 8.733, "c": 6.918, "beta": 112.48}, "sites": [["Ca", "4e", 0, 0.337, 0.25], ["Mg", "4a", 0, 0, 0], ["P", "4e", 0, 0.679, 0.25], ["O", "8f", 0.1083, 0.2197, 0.6312], ["O", "8f", 0.1707, 0.4279, 0.9097], ["F", "4e", 0, 0.0838, 0.25]], "relaxed_in": "r²SCAN", "starting_structure": "a calculated one from the Materials Project"}, "ground_state": {"method": "r²SCAN", "program": "dft", "energy_above_hull_meV_per_atom": 0, "magnetic_order": "none"}, "notes_on_the_results": {"notes": ["ε∞ is 2.62 and ε₀ is 13.3, and 1/ε∞ − 1/ε₀, as a mean over directions, is 0.296. The longitudinal polar modes that screen most lie between 14 and 137 meV. One mean stands for them only roughly.", "Electrons, at Γ: the conductivity mass is 0.51, and α uses ⟨√m⟩² = 0.51. Summed over the polar modes, α is 3.67, and with a mean phonon of 52 meV the length √(ħ/2mω) is 12.0 Å. The polaron is bound by 200 meV, and its mass is 1.2.", "Holes, at Γ: the conductivity mass is 7.9, and α uses ⟨√m⟩² = 9.6. Summed over the polar modes, α is 16.20, and with a mean phonon of 51 meV the length √(ħ/2mω) is 2.8 Å. The polaron is bound by 1560 meV, and its mass is 13000. By direction and band, the masses run from about 6.6 to 23 or more, so one mass stands for them only roughly. The polaron's binding and mass are unsure, since so strongly coupled a carrier may well trap itself and hop, which a large polaron's model doesn't describe. None of these numbers for the holes counts as a value, since in r²SCAN another valley at the zone-boundary point k = (0, 1, 0), or a flat stretch of the band, lies within 0.05 eV of their edge, and the model leaves that out."]}, "run_times": {"this_property": ["r²SCAN DFPT Γ-point phonons, permittivity and Born charges with their ground state (16 atoms, 48 k-points, further k-points of its own for the field's response): 22 s on 16 vCPUs (AMD EPYC).", "r²SCAN single point with band energies (16 atoms, 48 k-points, bands at 105 k-points): 9 s on 16 vCPUs (AMD EPYC).", "r²SCAN single point with band energies, 3 runs (16 atoms, 48 k-points, bands at 5 k-points): 8 to 9 s each on 4 vCPUs (AMD EPYC), summing to 26 s.", "Together these used 10 vCPU-minutes."]}}